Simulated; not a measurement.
{"formula": "SrAlSnH", "space_group": "P3m1", "property": "refractive index and optical absorption", "method": {"name": "r²SCAN by independent particles, moved to HSE06's gap, without excitons, local fields, phonons or spin–orbit coupling", "program": "our DFT code", "known_error": "In our tests on 54 crystals with direct gaps over 1.2 eV, it missed the refractive index measured below the gap by 3% on average, while Abbe numbers were about a quarter too high, and absorption near the edge was often only half the measured."}, "notes": ["The onsets share the error of HSE06's gap. In our tests on 150 semiconductors to which it gave 1 to 4 eV, HSE06 missed the measured gap by 0.3 eV on average, and was up to about 1 eV too narrow in ionic ones.", "The remaining notes are on the crystal's structure and ground state.", "With spin–orbit coupling a gap in r²SCAN is usually too narrow, so it needn't be nearer the real one than the gap without."], "caution": "Some of these results are doubtful; see the notes after them.", "values": {"refractive_index_at_long_wavelengths": 3.45, "electronic_permittivity": 11.9, "refractive_index_at_589_nm": 4.79, "refractive_index_at_589_nm_by_polarisation": {"across c": 5.18, "along c": 3.92}, "birefringence_at_long_wavelengths": 0.488, "birefringence_at_589_nm": 1.252, "abbe_number": null, "onset_of_direct_absorption_at_1_per_μm_eV": 1.68, "onset_above_band_gap_eV": 0.67, "onset_of_direct_absorption_at_10_per_μm_eV": 2.15, "direct_absorption_at_589_nm_per_μm": 8.5, "efficiency_of_an_ideal_solar_cell_0.5_μm_thick_by_direct_absorption_percent": 14.6}, "structure": {"cell": {"a": 4.495, "c": 5.127}, "sites": [["Sr", "1a", 0, 0, 0], ["Al", "1b", "1/3", "2/3", 0.4265], ["Sn", "1c", "2/3", "1/3", 0.5538], ["H", "1b", "1/3", "2/3", 0.0913]], "relaxed_in": "r²SCAN", "starting_structure": "a calculated one, made by putting other elements into a structure from the Materials Project or the Crystallography Open Database and relaxing it with the learned potential PET-OMat"}, "ground_state": {"method": "r²SCAN", "program": "our DFT code", "energy_above_hull_meV_per_atom": 0, "magnetic_order": "none"}, "repeats": [{"of": "an absorption spectrum", "report": ["Where the record gives no value, any figure that this repeat has for it isn't a value either.", "Optical spectrum by independent particles, in VASP with r²SCAN, on the structure that r²SCAN relaxed in our DFT code, without excitons, local fields, phonons or spin–orbit coupling. It takes from our DFT code what the highest bands add to ε₁. VASP's own direct gap at our DFT code's k-point is 1.49 eV, against 1.50 in our DFT code. VASP's spectrum is moved to the first run's gaps in HSE06, which weren't repeated here. VASP's usual k-meshes left some of the spectrum's values unsettled, so they are all from a denser run.", "It gives: Kane energy of the transition across the least direct gap, 1.08 eV; photon energy at which absorption reaches 1 per μm, 1.71 eV; height of the onset of absorption above the band gap, 0.70 eV; spread of the onset of absorption between polarisations, 0.04 eV; electronic permittivity by independent particles, 11.90; limiting solar efficiency of a film 500 nm thick, 14.3%.", "What follows moves so much on a coarser k-mesh that VASP's result doesn't count as converged, and so it is set aside: absorption coefficient at 589 nm, 7.94 per μm (6.99 per μm on the coarser); refractive index at 589 nm, 4.75 (4.72 on the coarser); birefringence at 589 nm, 1.196 (1.159 on the coarser); long-wave birefringence by independent particles, 0.484 (0.477 on the coarser)."]}], "notes_on_the_results": {"notes": ["Every transition is moved up by 0.18 eV, which makes the least direct gap 1.67 eV, as in HSE06. The band gap in HSE06 is 1.02 eV, and without phonons nothing is absorbed between the two.", "The transition across r²SCAN's least direct gap, at M, is allowed: its Kane energy 2|p|²/m is 1.08 eV, as a mean over polarisations (0.63 across c and 2.0 along c).", "The polarisations' onsets lie close together: their spread, from where one reaches 1 per μm to where all do, is 0.03 eV.", "Up to 9 eV, the mean ε₂, smoothed by 0.1 eV, has a peak of 27 at 2.8 eV.", "Light of 589 nm lies above the direct gap, so the index there is the real part of a complex one, which we haven't tested and which can change fast with the wavelength. The mean index rises by 1.1201 from 656 to 486 nm, for an Abbe number of 3.4, which doesn't count, since the crystal absorbs at or near those wavelengths.", "Sunlight (AM1.5G) offers 47.3 mA/cm² above the band gap of 1.02 eV, of which a film 500 nm thick on a mirror, with no reflection at its front, absorbs 22.5 by direct transitions. With only the radiative loss of a perfect absorber with that gap, a film's efficiency would be 14.6%. With so indirect a gap a real film also absorbs with a phonon's help, as silicon does, and could be far more efficient.", "Spin–orbit coupling, which is left out, narrows the band gap by 0.15 eV, but hardly changes the least direct one.", "The remaining notes are on the crystal's structure and ground state.", "At its size, the gap in r²SCAN is typically 20 to 40% too narrow, by our tests, and can be under half the real one."]}, "run_times": {"this_property": ["Our DFT code, HSE06 single point with band energies (4 atoms, 180 k-points, bands at 1 k-point): 10 s on 16 vCPUs (Intel Xeon).", "Our DFT code, r²SCAN single point with independent-particle optics (4 atoms, 448 k-points, 37 bands, k·p interpolation between the k-points): 20 s on 4 vCPUs (AMD EPYC).", "Our DFT code, r²SCAN single point with independent-particle optics (4 atoms, 448 k-points, 1 k-point for the optics, 12 empty bands): 7 s on 4 vCPUs (AMD EPYC).", "Together these used 4.5 vCPU-minutes."]}}